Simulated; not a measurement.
{"formula": "Ti2AgAu", "space_group": "P4mm", "property": "magnetic ground state among collinear orders", "method": {"name": "r²SCAN", "program": "dft", "known_error": "On metals with no moment on V to Ni or in an f shell in our tests, it told rightly whether a magnet has a net moment or is an antiferromagnet in 4 of 7, gave moments to 7 of 18 that have no magnetic order, and made weak magnets' moments several times too large. Its competing phases and elements may have used any of our builds. Put on one zero, their energies agreed within 0.13 meV per atom in nine of ten, but about one magnetic run in fifty ended in another state."}, "notes": ["The values leave out spin–orbit coupling."], "structure": {"cell": {"a": 3.292, "c": 6.207}, "sites": [["Ti", "1a", 0, 0, 0], ["Ti", "1b", 0.5, 0.5, 0.2633], ["Ag", "1a", 0, 0, 0.504], ["Au", "1b", 0.5, 0.5, 0.7711]], "relaxed_in": "r²SCAN", "starting_structure": "a calculated one from the Open Quantum Materials Database"}, "values": {"magnetic_order": "none", "kind_of_order_is_decided_in_this_method": true, "net_moment_μB_per_formula_unit": 0.0}, "ground_state": {"method": "r²SCAN", "program": "dft", "energy_above_hull_meV_per_atom": 54}, "notes_on_the_results": {"notes": ["No lower state came from starting with parallel spins."]}}